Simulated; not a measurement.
{"formula": "Ba2BiCoO6", "space_group": "I4/mmm", "property": "altermagnetism and spin splitting", "method": {"name": "r²SCAN+U (U = 2.3 eV on Co)", "program": "dft", "known_error": "Its classing of a given order agreed with a second analysis for all 137 antiferromagnets in our tests, so it is as sure as the calculated order and structure."}, "notes": ["These values belong to the calculated collinear order, which may well not be the real one, and another order would have others.", "In the calculated order, spins are opposed in half of the Co–Co pairs at 5.81 Å and in all at 5.92 Å. The real crystal's pattern can be another.", "The values leave out spin–orbit coupling.", "The remaining notes are on the crystal's structure and ground state.", "In our tests on oxides, the gap in r²SCAN with a U missed measured ones by 0.5 eV on average, and was about as often too wide as too narrow.", "r²SCAN+U can choose the wrong magnetic order, or give one to a crystal that really has none."], "caution": "The crystal's structure or ground state is in some doubt; see the notes after the results.", "structure": {"cell": {"a": 5.92, "c": 8.066}, "sites": [["Ba", "4d", 0, 0.5, 0.25], ["Bi", "2a", 0, 0, 0], ["Co", "2b", 0, 0, 0.5], ["O", "4e", 0, 0, 0.2686], ["O", "8h", 0.249, 0.249, 0]], "relaxed_in": "r²SCAN+U (U = 2.3 eV on Co)", "starting_structure": "a calculated one from the Alexandria database"}, "values": {"is_altermagnet": false, "largest_spin_moment_within_a_sphere_μB": 2.86}, "ground_state": {"method": "r²SCAN+U", "program": "dft", "energy_above_hull_meV_per_atom": 15, "magnetic_order": "antiferromagnetic", "kind_of_order_is_decided_in_this_method": false}, "notes_on_the_results": {"notes": ["It isn't an altermagnet, since a translation takes one spin's atoms to the other's, which makes the two spins' bands the same at every k-point. None of the orders that were searched is one.", "The remaining notes are on the crystal's structure and ground state.", "The crystal's relaxation began in space group I4/m with 10 atoms in the primitive cell, and ended within 0.03 Å of the higher symmetry of space group I4/mmm.", "In its magnetic order, a distortion strains the crystal by up to 0.2%, which is averaged out in the structure that is given."]}}